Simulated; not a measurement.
{"formula": "ZnMnSn2O6", "space_group": "R3", "property": "electric field gradients and quadrupole couplings", "method": {"name": "r²SCAN+U (U = 1.7 eV on Mn)", "program": "dft", "known_error": "In our tests on 74 crystals, none a known magnet or with a U, 83 quadrupole couplings lay typically 10% from the measured ones, but small ones can be far off, and in four salts with nearly degenerate d orbitals Fe's Mössbauer splittings were mostly 1.6 to 3 times too large."}, "notes": ["The gradients are for atoms at rest. Vzz is the tensor's principal value of largest size. A coupling is the size of eQVzz/h, for the isotope's tabulated quadrupole moment Q (Stone, IAEA, INDC(NDS)-0833, 2021). A site's number counts its element's sites in the structure's order.", "Spin–orbit coupling is left out, which can move the gradients at and beside Sn. In our tests it moved some heavy elements' by next to nothing, and Bi's in Bi₂Se₃ by over half.", "The gradients are those of the magnetic state, whose order, uneven filling of the orbitals or slight distortion can give a site a gradient or an asymmetry that the structure's symmetry forbids. Where it makes a site's atoms differ, the largest is given. An NQR line leaves out the hyperfine field of that order, which would split it.", "The remaining notes are on the crystal's structure and ground state.", "In our tests on oxides of divalent Mn or Ni, the gap in r²SCAN with a U was mostly too narrow, by up to 1.8 eV.", "r²SCAN+U can choose the wrong magnetic order, or give one to a crystal that really has none."], "values": {"sites": {"Zn": {"Vzz_1e21_V_per_m2": 3.08, "asymmetry": 0.0, "isotope": "67Zn", "quadrupole_coupling_size_MHz": 9.08, "highest_NQR_line_MHz": 2.72}, "Mn": {"Vzz_1e21_V_per_m2": 2.91, "asymmetry": 0.0, "Vzz_axis": "along c", "isotope": "55Mn", "quadrupole_coupling_size_MHz": 23.2, "highest_NQR_line_MHz": 6.97}, "Sn1": {"Vzz_1e21_V_per_m2": 5.19, "asymmetry": 0.0}, "Sn2": {"Vzz_1e21_V_per_m2": 3.98, "asymmetry": 0.0}, "O1": {"Vzz_1e21_V_per_m2": -6.57, "asymmetry": 0.34, "isotope": "17O", "quadrupole_coupling_size_MHz": 4.07, "highest_NQR_line_MHz": 1.19}, "O2": {"Vzz_1e21_V_per_m2": -5.73, "asymmetry": 0.62, "isotope": "17O", "quadrupole_coupling_size_MHz": 3.55, "highest_NQR_line_MHz": 0.999}}}, "structure": {"cell": {"a": 5.34, "c": 14.278}, "sites": [["Zn", "3a", 0, 0, 0], ["Mn", "3a", 0, 0, 0.2718], ["Sn", "3a", 0, 0, 0.4848], ["Sn", "3a", 0, 0, 0.786], ["O", "9b", 0.0058, 0.6978, 0.3885], ["O", "9b", 0.0453, 0.3595, 0.5493]], "relaxed_in": "r²SCAN+U (U = 1.7 eV on Mn)", "starting_structure": "a calculated one, made by putting other elements into a structure from the Materials Project or the Crystallography Open Database and relaxing it with the learned potential PET-OMat"}, "ground_state": {"method": "r²SCAN+U", "program": "dft", "energy_above_hull_meV_per_atom": 33, "magnetic_order": "antiferromagnetic"}, "notes_on_the_results": {"notes": ["By Löwdin's projections, Mn's d orbitals hold 5.22 electrons, and dxy + dx²−y² − (dxz + dyz)/2 − dz² is +0.01, with z along the axis of Vzz. These counts move charge from anions to cations, so they compare only between sites with like neighbours, and to about 0.03 electron. A positive imbalance makes Vzz more positive, but uneven p orbitals, which aren't counted, often outweigh it."]}, "run_times": {"this_property": ["r²SCAN+U single point with electric field gradients (20 atoms, 200 k-points, spin-polarised): 77 s on 16 vCPUs (AMD EPYC).", "r²SCAN+U single point (20 atoms, 200 k-points, spin-polarised): 1.7 min on 16 vCPUs (AMD EPYC).", "Together these used 48 vCPU-minutes."]}}